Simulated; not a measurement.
{"formula": "TaNb14Pd", "space_group": "Cmmm", "property": "electric field gradients and quadrupole couplings", "method": {"name": "r²SCAN", "program": "our DFT code", "known_error": "In our tests on 74 crystals, 83 quadrupole couplings of various elements lay typically 10% from the measured ones, and within 25% four times in five, though small ones can be far off."}, "notes": ["The gradients are for atoms at rest. Vzz is the tensor's principal value of largest size. A coupling is the size of eQVzz/h, for the isotope's tabulated quadrupole moment Q (Stone, IAEA, INDC(NDS)-0833, 2021). A site's number counts its element's sites in the structure's order.", "Spin–orbit coupling is left out, which can move the gradients at and beside Ta. In our tests it moved some heavy elements' by next to nothing, and Bi's in Bi₂Se₃ by over half.", "The gradient at Pd is what is left of large parts that cancel. In our repeats of gradients over 0.3 × 10²¹ V/m² that passed our other checks, our DFT code's and VASP's sizes differed by over a quarter at 3 of 36 sites of Pd and 12 of 55 of Pt."], "caution": "Some of these results are doubtful; see the notes after them.", "structure": {"cell": {"a": 6.578, "b": 9.46, "c": 9.133}, "sites": [["Ta", "2a", 0, 0, 0], ["Nb", "2c", 0.5, 0, 0.5], ["Nb", "2d", 0, 0, 0.5], ["Nb", "4e", 0.25, 0.25, 0], ["Nb", "4f", 0.25, 0.25, 0.5], ["Nb", "8n", 0, 0.2498, 0.2465], ["Nb", "8o", 0.2465, 0, 0.2506], ["Pd", "2b", 0.5, 0, 0]], "relaxed_in": "r²SCAN", "starting_structure": "a calculated one from the Alexandria database"}, "values": {"sites": {"Ta": {"Vzz_1e21_V_per_m2": 26.2, "asymmetry": 0.25, "isotope": "181Ta", "quadrupole_coupling_size_MHz": 2006, "highest_NQR_line_MHz": 427}, "Nb1": {"Vzz_1e21_V_per_m2": 0.32, "asymmetry": 0.18, "Vzz_axis": "along c", "isotope": "93Nb", "quadrupole_coupling_size_MHz": 2.46, "highest_NQR_line_MHz": 0.408}, "Nb2": {"Vzz_1e21_V_per_m2": -1.9, "asymmetry": 1.0, "isotope": "93Nb", "quadrupole_coupling_size_MHz": 14.7, "highest_NQR_line_MHz": 2.24}, "Nb3": {"Vzz_1e21_V_per_m2": -3.12, "asymmetry": 0.5, "Vzz_axis": "towards a neighbouring Ta", "isotope": "93Nb", "quadrupole_coupling_size_MHz": 24.2, "highest_NQR_line_MHz": 3.94}, "Nb4": {"Vzz_1e21_V_per_m2": 0.57, "asymmetry": 0.51, "Vzz_axis": "along c", "isotope": "93Nb", "quadrupole_coupling_size_MHz": 4.43, "highest_NQR_line_MHz": 0.723}, "Nb5": {"Vzz_1e21_V_per_m2": 5.61, "asymmetry": 0.06, "Vzz_axis": "at 48° to its shortest bond (to Nb)", "isotope": "93Nb", "quadrupole_coupling_size_MHz": 43.4, "highest_NQR_line_MHz": 7.23}, "Nb6": {"Vzz_1e21_V_per_m2": -0.8, "asymmetry": 0.31, "Vzz_axis": "along b", "isotope": "93Nb", "quadrupole_coupling_size_MHz": 6.17, "highest_NQR_line_MHz": 1.02}, "Pd": {"Vzz_1e21_V_per_m2": 3.18, "asymmetry": 0.3, "isotope": "105Pd", "quadrupole_coupling_size_MHz": 50.8, "highest_NQR_line_MHz": 15.0}}}, "ground_state": {"method": "r²SCAN", "program": "our DFT code", "energy_above_hull_meV_per_atom": 21, "magnetic_order": "none"}, "notes_on_the_results": {"notes": ["At Nb1, a coarser mesh of k-points changes the gradient by 13%.", "At Nb3, a coarser mesh of k-points changes the gradient by 6%.", "At Nb4, a coarser mesh of k-points changes the gradient by 18%.", "At Nb6, a coarser mesh of k-points changes the gradient by 14%.", "By Löwdin's projections, Nb2's d orbitals hold 4.37 electrons, and dxy + dx²−y² − (dxz + dyz)/2 − dz² is +0.08, with z along the axis of Vzz; Nb3's d orbitals hold 4.33 electrons, and dxy + dx²−y² − (dxz + dyz)/2 − dz² is −0.02, with z along the axis of Vzz; Nb5's d orbitals hold 4.38 electrons, and dxy + dx²−y² − (dxz + dyz)/2 − dz² is −0.01, with z along the axis of Vzz. These counts move charge from anions to cations, so they compare only between sites with like neighbours, and to about 0.03 electron. A positive imbalance makes Vzz more positive, but uneven p orbitals, which aren't counted, often outweigh it.", "At Ta and Pd, a coarser mesh of k-points may change the gradient by up to a quarter, or by 0.04 × 10²¹ V/m² where it is small.", "Where the asymmetry is near 1, Vzz's sign and axis say little."]}, "run_times": {"this_property": ["Our DFT code, r²SCAN single point with electric field gradients, 2 runs (16 atoms): 13 s (360 k-points) and 25 s (847 k-points) on 16 vCPUs (AMD EPYC).", "Our DFT code, r²SCAN single point (16 atoms, 768 k-points): 36 s on 16 vCPUs (AMD EPYC).", "Together these used 20 vCPU-minutes."]}}